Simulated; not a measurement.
{"material": "amorphous SiO₂/largely crystalline HfO₂ with an oxide layer of Pr", "family": "dipole layers between amorphous silica and largely crystalline hafnia", "design": {"dopant": "Pr", "codopant": null, "share": 50}, "added_cations_1e14_per_cm2": {"Pr": 7.26}, "method": "Learned potentials made this structure. NEP89 quenched the two films, and PET-MAD relaxed them, and then, with every mass set to 25 u, melted the middle of the stack at 5000 K, held it at 3200 K for 4.5 ps, cooled it to 1400 K in 9 ps and then to 100 K, and relaxed it. r²SCAN in our DFT code at 500 eV (PAW, Γ point, dipole correction) then relaxed it for up to 12 steps, towards 0.12 eV/Å. Atoms tagged 0 stayed where the potentials put them, and those tagged 2 moved as one body. The undoped stacks' and crystalline oxides' values were calculated beforehand in our DFT code, with the same PAW files. A threshold shift is the vacuum step of a blank, which is the same stack with a layer of HfO₂, less this stack's. The learned potential is poor for open 4f shells, so it melted La in place of Pr, and only the DFT relaxation tells the two apart. There Pr is trivalent, with its 4f electrons held in the core, so their levels are left out of the gap.", "check_against_measurements": "This method missed its check: for six elements, differences between mean shifts were 0.32 V off, where 0.25 was allowed and predicting no change gives 0.44. That supports a large change's direction, and not its size. The other quantities are unchecked. No measured shift was compared for Pr.", "limits": "There is no silicon channel, gate metal or fixed charge, and the layer was put at the interface by hand. The potentials have no explicit long-range electrostatics. PET-MAD's energies favour large dipoles more than r²SCAN's do, so it probably exaggerates differences between layers. The slab's free faces can set its gap. The melt's height is fixed by an assumed volume for each oxide, which the added thickness mostly repeats.", "note": "This is one small glass. Its step scatters from glass to glass by 0.6 to 1.2 V, depending on the layer, so only the mean of many is a prediction. A state's shares are as our DFT code divides it among the atoms, and another division would give other shares.", "caution": "Some of these results are doubtful; see the notes after them.", "zero_of_the_shifts": "The blank only adds HfO₂ to HfO₂, which should shift nothing, yet its vacuum step lies 0.26 ± 0.05 V from that of the stack with no layer, for an unknown cause. So the zero of these shifts is unsure by about that much, and those from the blank were mostly more negative than the measured ones.", "threshold_shift_of_all_cells_V": {"mean": -0.682, "standard_error": 0.071, "cells": 128, "mean_from_the_stack_with_no_layer": -0.417}, "r2SCAN": {"vacuum_step_hafnia_less_silica_eV": -1.311, "slab_gap_eV": 4.025, "highest_filled_state_shares": {"Si": 0.0, "O": 0.94, "Hf": 0.04, "Pr": 0.01}, "lowest_empty_state_shares": {"Si": 0.01, "O": 0.55, "Hf": 0.16, "Pr": 0.29}, "threshold_shift_V": -0.305, "largest_force_left_eV_per_angstrom": 0.107, "dopants": {"Pr": {"effective_coordination_number": 6.14, "oxygen_bond_angstrom": 2.47, "share_of_its_oxygens_on_Si": 0.53, "share_of_its_oxygens_on_Hf": 0.62}}, "Si_O_Si_bridges": 40, "oxygens_on_one_Si": 16, "O_O_bonds": 0}, "structure_from_the_learned_potentials": {"cell_angstrom": [10.5, 10.5, 29.0], "elements": "Si O Si O O O O O O Si O O O O Si Si O Si O Si O O O O Si O Si Si O O Si O O Si Si Si O O O Si O Si O O O Si Si Si Si O O O O O O O O O O O Si Si O O Si O O Si O O O O Hf O O O O O O O O O O O Hf Hf Hf O Hf O O O O O Hf Hf O O Hf O Hf O O O Hf O O O O Hf Hf O O Hf O O O O Hf Hf O O Hf Hf O O Hf O O Hf O O O Hf Hf O O O Hf O Hf O Hf O Pr O O Pr Pr Pr O Pr O Pr O O Pr Pr O O O O O O", "tags": "11101010110010101110000110000110000010011010110111100110111000100001110011112122211211121222111221212222121122212221211121121112211112211221222211111111111111111111", "positions_angstrom": [[8.752, 8.56, 12.36], [10.432, 0.985, 10.067], [0.861, 7.453, 13.291], [9.895, 1.526, 6.011], [0.92, 6.114, 14.238], [2.95, 8.216, 5.289], [2.83, 4.438, 12.048], [3.954, 6.67, 8.714], [8.68, 1.625, 12.044], [9.194, 0.507, 10.925], [7.539, 0.433, 5.243], [5.524, 9.154, 5.214], [3.4, 9.052, 10.031], [8.316, 4.594, 7.655], [3.262, 2.005, 16.513], [4.426, 3.384, 8.537], [5.191, 0.127, 11.489], [7.253, 4.319, 8.876], [1.895, 2.537, 10.302], [0.412, 2.685, 6.554], [1.203, 8.597, 7.2], [1.874, 0.763, 8.179], [1.94, 2.366, 6.138], [9.776, 5.747, 10.785], [8.195, 6.124, 11.024], [10.326, 4.081, 5.989], [7.068, 9.426, 5.684], [8.041, 10.284, 8.284], [0.317, 2.795, 8.183], [8.194, 7.749, 11.097], [4.736, 9.159, 11.048], [9.375, 7.399, 7.235], [2.1, 6.208, 6.783], [9.219, 7.242, 5.617], [4.06, 9.236, 5.944], [2.875, 1.327, 6.989], [8.778, 1.021, 14.698], [3.12, 4.274, 8.209], [8.546, 5.795, 5.292], [8.867, 2.232, 13.611], [9.691, 7.658, 13.347], [1.636, 7.568, 6.011], [2.129, 1.911, 15.32], [5.764, 4.244, 8.184], [7.291, 5.69, 9.775], [3.067, 3.04, 11.294], [8.265, 1.59, 6.12], [4.311, 8.223, 8.933], [0.525, 6.708, 10.362], [4.382, 3.1, 10.186], [7.965, 0.014, 9.926], [0.289, 7.352, 5.084], [3.415, 0.221, 5.945], [1.238, 7.215, 11.731], [5.654, 8.38, 9.886], [9.588, 9.929, 7.948], [7.374, 3.104, 9.915], [7.496, 9.054, 13.197], [9.672, 9.779, 11.851], [7.849, 1.303, 7.698], [10.303, 8.498, 7.998], [2.657, 5.803, 8.258], [1.521, 5.907, 9.395], [7.112, 9.356, 7.316], [8.732, 4.411, 6.111], [4.313, 8.902, 7.495], [8.168, 8.371, 5.083], [1.033, 1.76, 9.195], [1.673, 8.622, 14.048], [0.028, 8.013, 9.52], [4.19, 2.051, 7.634], [7.878, 3.098, 5.618], [4.043, 4.788, 18.497], [7.565, 3.224, 13.793], [0.6, 5.775, 20.251], [2.564, 3.692, 19.382], [0.729, 4.222, 23.916], [5.555, 3.496, 18.974], [4.23, 4.222, 23.916], [0.73, 9.471, 23.917], [9.482, 1.813, 21.907], [3.789, 6.462, 15.175], [4.193, 1.022, 20.182], [7.73, 9.47, 23.916], [7.69, 9.775, 18.202], [5.931, 2.837, 15.221], [5.968, 7.358, 19.719], [4.231, 9.471, 23.916], [2.374, 1.756, 19.739], [5.981, 9.788, 22.097], [5.979, 1.815, 21.907], [9.481, 9.788, 22.096], [7.952, 8.33, 19.671], [6.179, 8.397, 17.916], [0.791, 4.663, 18.473], [2.48, 8.32, 23.487], [4.227, 7.03, 23.854], [6.638, 6.516, 15.072], [9.481, 3.071, 23.489], [0.656, 4.185, 16.505], [4.231, 5.656, 22.386], [7.732, 4.221, 23.917], [7.733, 7.029, 23.857], [4.232, 1.781, 23.864], [9.453, 6.954, 19.677], [2.48, 4.54, 22.098], [3.472, 8.226, 17.257], [2.374, 5.883, 17.984], [9.481, 4.535, 22.094], [5.981, 3.07, 23.49], [9.481, 8.32, 23.488], [7.717, 0.485, 20.265], [0.73, 7.029, 23.861], [4.232, 0.409, 22.391], [2.475, 7.066, 21.903], [4.299, 5.936, 20.165], [0.731, 1.78, 23.862], [4.446, 8.383, 12.435], [7.37, 4.535, 18.414], [7.171, 10.061, 14.81], [2.482, 1.818, 21.908], [6.37, 0.748, 18.017], [9.463, 1.554, 19.77], [2.48, 3.072, 23.491], [9.35, 0.56, 18.063], [9.282, 5.423, 18.23], [5.194, 7.549, 16.367], [5.982, 4.538, 22.099], [5.981, 7.064, 21.905], [6.082, 1.702, 19.696], [7.558, 5.792, 20.143], [2.555, 1.294, 17.776], [7.978, 2.929, 19.428], [7.732, 0.406, 22.389], [0.73, 5.658, 22.387], [5.727, 5.93, 17.941], [4.919, 3.968, 14.064], [7.731, 1.779, 23.859], [0.732, 0.408, 22.39], [0.789, 0.595, 20.285], [7.733, 5.655, 22.387], [9.484, 7.063, 21.905], [5.98, 8.321, 23.487], [2.482, 9.792, 22.099], [1.697, 7.479, 16.261], [0.277, 2.748, 18.819], [0.275, 7.882, 18.535], [2.562, 7.902, 19.664], [3.848, 10.486, 13.765], [10.469, 1.956, 16.386], [5.384, 9.139, 15.123], [6.182, 2.223, 11.665], [3.768, 3.564, 16.702], [5.205, 6.293, 13.27], [6.116, 1.152, 13.99], [10.141, 3.122, 14.016], [2.344, 4.194, 14.353], [8.569, 5.376, 14.613], [8.144, 9.329, 16.321], [3.482, 1.967, 12.437], [7.596, 5.614, 12.449], [7.283, 3.83, 16.461], [4.575, 1.35, 15.852], [4.558, 8.62, 20.097]]}, "structure_after_r2SCAN": {"cell_angstrom": [10.5, 10.5, 29.0], "elements": "Si O Si O O O O O O Si O O O O Si Si O Si O Si O O O O Si O Si Si O O Si O O Si Si Si O O O Si O Si O O O Si Si Si Si O O O O O O O O O O O Si Si O O Si O O Si O O O O Hf O O O O O O O O O O O Hf Hf Hf O Hf O O O O O Hf Hf O O Hf O Hf O O O Hf O O O O Hf Hf O O Hf O O O O Hf Hf O O Hf Hf O O Hf O O Hf O O O Hf Hf O O O Hf O Hf O Hf O Pr O O Pr Pr Pr O Pr O Pr O O Pr Pr O O O O O O", "tags": "11101010110010101110000110000110000010011010110111100110111000100001110011112122211211121222111221212222121122212221211121121112211112211221222211111111111111111111", "positions_angstrom": [[8.736, 8.524, 12.3], [10.475, 0.948, 10.06], [0.786, 7.35, 13.256], [9.895, 1.526, 6.011], [0.824, 5.981, 14.168], [2.95, 8.216, 5.289], [2.949, 4.49, 11.966], [3.954, 6.67, 8.714], [8.695, 1.533, 11.983], [9.234, 0.434, 10.888], [7.539, 0.433, 5.243], [5.524, 9.154, 5.214], [3.404, 9.029, 10.014], [8.316, 4.594, 7.655], [3.393, 1.781, 16.236], [4.426, 3.384, 8.537], [5.164, 0.089, 11.454], [7.249, 4.324, 8.861], [1.902, 2.58, 10.28], [0.412, 2.685, 6.554], [1.203, 8.597, 7.2], [1.874, 0.763, 8.179], [1.94, 2.366, 6.138], [9.742, 5.717, 10.71], [8.165, 6.112, 10.923], [10.326, 4.081, 5.989], [7.068, 9.426, 5.684], [8.041, 10.284, 8.284], [0.317, 2.795, 8.183], [8.168, 7.729, 11.034], [4.753, 9.116, 11.011], [9.375, 7.399, 7.235], [2.1, 6.208, 6.783], [9.219, 7.242, 5.617], [4.06, 9.236, 5.944], [2.875, 1.327, 6.989], [8.799, 0.946, 14.649], [3.12, 4.274, 8.209], [8.546, 5.795, 5.292], [8.907, 2.127, 13.527], [9.619, 7.551, 13.274], [1.636, 7.568, 6.011], [2.322, 1.662, 14.996], [5.764, 4.244, 8.184], [7.249, 5.743, 9.671], [3.104, 3.055, 11.252], [8.265, 1.59, 6.12], [4.314, 8.215, 8.917], [0.502, 6.681, 10.326], [4.423, 3.084, 10.168], [7.973, -0.018, 9.918], [0.289, 7.352, 5.084], [3.415, 0.221, 5.945], [1.209, 7.155, 11.707], [5.671, 8.374, 9.84], [9.588, 9.929, 7.948], [7.414, 3.143, 9.918], [7.491, 9.105, 13.089], [9.726, 9.693, 11.791], [7.849, 1.303, 7.698], [10.303, 8.498, 7.998], [2.657, 5.803, 8.258], [1.509, 5.888, 9.374], [7.112, 9.356, 7.316], [8.732, 4.411, 6.111], [4.313, 8.902, 7.495], [8.168, 8.371, 5.083], [1.044, 1.767, 9.193], [1.584, 8.51, 14.042], [0.026, 8.008, 9.514], [4.19, 2.051, 7.634], [7.878, 3.098, 5.618], [4.22, 4.517, 18.23], [7.624, 3.142, 13.626], [0.808, 5.507, 19.954], [2.759, 3.379, 19.096], [0.92, 3.889, 23.604], [5.722, 3.17, 18.618], [4.422, 3.889, 23.604], [0.921, 9.138, 23.604], [9.673, 1.48, 21.594], [3.764, 6.227, 14.97], [4.388, 0.723, 19.82], [7.921, 9.137, 23.603], [7.934, 9.446, 17.907], [5.995, 2.746, 15.053], [6.132, 7.089, 19.436], [4.423, 9.138, 23.604], [2.564, 1.442, 19.446], [6.172, 9.455, 21.784], [6.17, 1.482, 21.595], [9.673, 9.454, 21.783], [8.139, 8.0, 19.374], [6.332, 8.158, 17.65], [0.986, 4.357, 18.202], [2.671, 7.987, 23.175], [4.418, 6.697, 23.542], [6.603, 6.378, 14.854], [9.672, 2.738, 23.177], [0.949, 3.908, 16.262], [4.422, 5.322, 22.074], [7.924, 3.888, 23.605], [7.924, 6.696, 23.544], [4.423, 1.448, 23.551], [9.631, 6.633, 19.384], [2.671, 4.207, 21.786], [3.561, 8.025, 17.107], [2.56, 5.615, 17.741], [9.673, 4.202, 21.782], [6.172, 2.737, 23.178], [9.673, 7.987, 23.175], [7.905, 0.149, 19.937], [0.922, 6.696, 23.548], [4.423, 0.076, 22.078], [2.666, 6.733, 21.59], [4.467, 5.63, 19.894], [0.923, 1.447, 23.55], [4.464, 8.302, 12.369], [7.533, 4.252, 18.174], [7.173, 9.975, 14.771], [2.674, 1.485, 21.596], [6.656, 0.462, 17.631], [9.655, 1.232, 19.454], [2.672, 2.739, 23.179], [9.586, 0.241, 17.754], [9.476, 5.119, 17.947], [5.248, 7.37, 16.147], [6.173, 4.205, 21.786], [6.173, 6.731, 21.592], [6.287, 1.37, 19.33], [7.756, 5.482, 19.864], [2.613, 1.076, 17.453], [8.142, 2.606, 19.123], [7.923, 0.072, 22.077], [0.921, 5.324, 22.074], [5.875, 5.679, 17.7], [5.043, 3.808, 13.788], [7.922, 1.446, 23.546], [0.923, 0.075, 22.078], [0.982, 0.277, 19.975], [7.924, 5.322, 22.075], [9.675, 6.73, 21.592], [6.172, 7.988, 23.174], [2.673, 9.459, 21.787], [1.732, 7.291, 16.119], [0.429, 2.471, 18.546], [0.433, 7.61, 18.236], [2.715, 7.535, 19.39], [3.92, 10.438, 13.622], [10.676, 1.696, 16.103], [5.408, 9.012, 14.994], [6.204, 2.186, 11.636], [3.925, 3.348, 16.38], [5.189, 6.132, 13.042], [6.186, 1.077, 13.829], [10.199, 2.99, 13.921], [2.455, 4.121, 14.277], [8.588, 5.254, 14.397], [8.322, 9.009, 16.023], [3.493, 1.968, 12.37], [7.533, 5.535, 12.302], [7.439, 3.719, 16.203], [4.746, 1.118, 15.713], [4.738, 8.324, 19.844]]}, "notes_on_the_results": {"known_limit": "Where our DFT code holds a lanthanide's 4f shell in the core, it uses pslibrary's PAW files with an added f projector. That projector was set by agreement with VASP, so a repeat in VASP isn't wholly independent. "}, "run_times": ["melt and quench of 2 cells with the learned potential PET-MAD, 64 runs (164 atoms): 1,977 to 4,476 s each on 4 vCPUs (AMD EPYC, Intel Xeon).", "r²SCAN relaxation in our DFT code, 128 runs (164 atoms): 141 to 1,120 s each on 16 vCPUs (AMD EPYC, Intel Xeon).", "HSE06 single point in our DFT code, 4 runs (164 atoms): 504 to 854 s each on 16 vCPUs (AMD EPYC, Intel Xeon)."]}